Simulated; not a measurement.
{"series": "Guests put into the same voids of amorphous Ru₅₀Ta₅₀, in which only the guest changes", "guest": "Pt", "host": "amorphous Ru₅₀Ta₅₀", "what": "One extra Pt atom, put in turn into each cell's roomiest void and the roomiest that lies 4.5 Å or more from that, and the lowest way that was found out of the place in which it comes to rest. That can be the site of a host atom, which it has pushed away. These are single hops, often uphill or with neighbours moving too, and not a path across the film.", "method": "Plane-wave PAW DFT in our DFT code, in neutral cells at the host's own lattice, with a Gaussian smearing of 0.1 eV and no vibrational terms. r²SCAN relaxed the atoms to about 0.025 eV/Å, and ran climbing-image elastic bands to 0.06, at the one k-point (¼, ¼, ¼) and without the program's default test that a top has only one unstable direction. Its energies are single points with a search for lower electronic states, on a shifted 2×2×2 mesh, with a smooth cutoff centred on 570 eV, and are extrapolated to no smearing. PBEsol and RPBE have the same structures, scaled to the host's volume in that functional, with no relaxation or search of their own, so a very low barrier can come out negative. They start from r²SCAN's state, or for a foreign guest from V to Ni afresh, with a moment on it.", "search": "The learned potential PET-MAD-S 1.6 let the guest fall, up to six times, to any lower state that it found within 2 Å or behind a barrier under 0.3 eV. It then pulled it in up to 16 directions until it rested in a well 2 Å or more away, and relaxed up to six of those paths. r²SCAN ran up to four of the lowest. From r²SCAN's start, another learned potential then made bands to up to 32 points around the guest, and r²SCAN ran up to three of the lowest. Where r²SCAN met a lower start, both searches proposed again from there, for up to six rounds in all. r²SCAN's lowest band from the last start that moves the guest 1.8 Å or more is given, with any that ends in a well preferred. In 1 of the voids a like guest's result pointed to a much lower path or site, so its path, or its whole structure with this guest in its place, was tried too, with more rounds from any lower start. ", "definitions": "The solution energy is the cell's with the guest, less the host's and that of an atom of the guest's element. Where the host relaxed to a lower state once the guest was taken out, that state is the reference (host_settled_by_eV). The barrier is the path's top over its start, and the top over the element is the sum of those two. Any settling of the glass along the path counts in its top and end. An element's reference is its crystal, relaxed in each functional: face-centred cubic Pt. A rate is (kT/h) exp(−barrier/kT), with that prefactor assumed, for a guest that is already at the start. It ignores the hop back, and so is no rate of diffusion. Neighbours lie within 0.45 Å of the sum of the two covalent radii. Charges and volumes are Bader's, and are null where the program warned of unstable basins at or beside the guest, and for Be, whose charges proved erratic. Moments are Hirshfeld's, and in a host that is otherwise no magnet a small one on the cell alone may be an artefact. atoms_near lists those within 3.6 Å of the guest, by their x, y and z from it in Å. band is at the one k-point, and gives each image's distance of the guest from its start in Å, and its energy in eV. Of the other bands, an unfinished one was usually stopped as too high, so its top is no saddle, and one to no well ends under 0.05 eV below its top. band's_warnings are the program's own codes. estimated_change_at_a_relaxed_volume_eV comes from the pressures and the bulk modulus, and isn't included in any value.", "lab_check": "This missed its check. In 16 scored cases in glasses of metals alone, the main method's mean barrier was on average 48% from the measured activation energy of diffusion (Hahn et al., 1987; Dörner and Mehrer, 1991; Sharma et al., 1994; Faupel et al., 2003; Rigoni et al., 2024), and too low in all, where our mark was 20%. So these single hops' barriers and rates shouldn't be taken for those of long-range diffusion. Changes between guests in one glass were off by a mean of 0.18 eV, or 65% of their measured size, and 8 of the 8 over 0.3 eV had the right sign. Ag's mean barrier in CuZr was 32% over a doubtful measurement that we had set aside beforehand. No solution energy was checked.", "known_errors": "Sites differ, so in nitrides and carbides a case's mean solution energy has a standard error of about 0.24 eV (34% of its typical size), and its mean barrier one of 0.23 eV (18%). In other hosts those are 0.16 eV (26%) and 0.18 eV (16%). A missed path leaves a barrier too high, and a missed site leaves a solution energy too high and usually its barrier too low. A settling of the glass that no run exposed counts as binding, and leaves a solution energy too low. The later rounds of the search lowered the first round's top by over 0.1 eV in 161 of 791 voids. In 5% of hops the motion across the top is chiefly the host's, so the barrier of the guest's own step may differ. In 15 cases, a search twice as hard from another seed moved 90 solution energies by a mean of 0.24 eV (31% of their mean size): 22 down and 14 up by over 0.1 eV, and at worst by 2.0. It moved 88 barriers by a mean of 0.29 eV (22% of their mean size): 22 down and 24 up by over 0.1 eV, and at worst by 2.5. It moved those 15 cases' mean barriers by a mean of 0.16 eV (12% of their mean size). Going from the one k-point to the mesh moved 1309 barriers of voids and vacancies by a mean of 0.05 eV (5% of their mean size), and a 3×3×3 mesh then moved 16 voids' barriers by a mean of 0.02 eV (1% of their mean size). VASP's r²SCAN, on the same structures, differed from 23 barriers by a mean of 0.005 eV (0.5% of their mean size). The test of a top's order left 13 voids' barriers unchanged, 12 of them in metallic glasses. Three more, in trial cells of nitrides, gave no comparison, as the repeat found a lower start. No larger cell was tried.", "the_host": {"cells": "3 periodic cells with no surface, chosen from four or five for a low energy and no strong Bragg peak, though so small a cell can be partly ordered or demixed. Learned potentials quenched them from the melt (NEP89, under 1 GPa, at about 9 K/ps; PET-MAD-S 1.6 at about 60 and 70 K/ps). The learned PET-MAD-S 1.6 annealed each briefly and kept whichever of 550 or more local disturbances, swaps of unlike atoms among them, lowered it, and r²SCAN relaxed it to about zero stress. Such a glass can still settle further, and a deposited film can be more porous, less pure or crystalline.", "atoms_in_a_cell": {"Ru": 50, "Ta": 50}, "in_r²SCAN_without_spin": {"density_g_cm3": 14.5, "one_cell's_rough_bulk_modulus_GPa": 250, "states_at_the_Fermi_level_per_eV_and_atom": 0.72, "mean_Bader_charges_e": {"Ru": -1.0, "Ta": 1.0}}}, "over_the_voids": {"solution_energy_eV": {"count": 6, "mean": {"r²SCAN": -0.52, "PBEsol": -0.49, "RPBE": -0.49}, "r²SCAN's_range": [-1.37, 0.1], "r²SCAN's_standard_error": 0.26, "methods'_agreement_beyond_0.05_eV": {"on_each_member's_sign": {"agree": 4, "disagree": 0, "too_close_to_tell": 2}, "on_each_pair's_order": {"agree": 13, "disagree": 2}}}, "barrier_eV": {"count": 6, "mean": {"r²SCAN": 1.33, "PBEsol": 1.35, "RPBE": 1.25}, "r²SCAN's_range": [0.35, 2.46], "r²SCAN's_standard_error": 0.39, "methods'_agreement_beyond_0.05_eV": {"on_each_member's_sign": {"agree": 6, "disagree": 0}, "on_each_pair's_order": {"agree": 15, "disagree": 0}}}, "top_over_the_element_eV": {"count": 6, "mean": {"r²SCAN": 0.8, "PBEsol": 0.86, "RPBE": 0.75}, "r²SCAN's_range": [0.4, 1.33], "r²SCAN's_standard_error": 0.15, "methods'_agreement_beyond_0.05_eV": {"on_each_member's_sign": {"agree": 6, "disagree": 0}, "on_each_pair's_order": {"agree": 14, "disagree": 0, "too_close_to_tell": 1}}}}, "voids": [{"cell": 1, "solution_energy_eV": {"r²SCAN": -0.86, "PBEsol": -0.8, "RPBE": -0.79}, "barrier_eV": {"r²SCAN": 1.56, "PBEsol": 1.48, "RPBE": 1.43}, "top_over_the_element_eV": {"r²SCAN": 0.69, "PBEsol": 0.68, "RPBE": 0.63}, "end_over_start_eV": {"r²SCAN": 0.95, "PBEsol": 1.0, "RPBE": 0.92}, "log10_of_the_hop's_rate_per_s": {"100 °C": {"r²SCAN": -8.1, "PBEsol": -7.0, "RPBE": -6.4, "spread": 1.7}, "400 °C": {"r²SCAN": 1.5, "PBEsol": 2.1, "RPBE": 2.5, "spread": 1.0}}, "in_r²SCAN": {"start's_distance_from_the_void_Å": 1.1, "at_the_start": {"neighbours": {"Ru": {"count": 6, "shortest_Å": 2.54, "mean_Å": 2.73}, "Ta": {"count": 5, "shortest_Å": 2.48, "mean_Å": 2.79}}, "charge_e": -1.22, "volume_Å³": 18.4, "moment_μB": 0.0, "atoms_near": "Ta -0.98 1.58 -1.64; Ru 1.67 -1.82 0.58; Ta 0.50 2.46 0.88; Ru -2.40 -1.14 0.26; Ru 1.41 0.37 2.26; Ta -0.54 -1.41 2.26; Ru -1.46 1.10 2.08; Ru -0.93 -1.36 -2.25; Ta 1.40 -0.34 -2.43; Ru 2.53 1.22 -0.74; Ta -0.64 -3.20 -0.17"}, "host_atoms_displaced_over_1_Å_at_the_start": {}, "rise_in_the_cell's_pressure_on_insertion_GPa": 2.49, "estimated_change_at_a_relaxed_volume_eV": {"solution_energy": -0.12, "barrier": -0.02}, "at_the_top": {"neighbours": {"Ru": {"count": 5, "shortest_Å": 2.55, "mean_Å": 2.85}, "Ta": {"count": 4, "shortest_Å": 2.55, "mean_Å": 2.71}}, "charge_e": -1.1, "volume_Å³": 20.1, "moment_μB": 0.0, "atoms_near": "Ru -1.48 -2.07 0.08; Ta 0.99 1.04 -2.11; Ta 1.69 1.91 0.73; Ru 0.04 0.51 2.60; Ta -2.62 0.94 -0.01; Ru -1.72 -0.19 -2.24; Ta 0.59 -1.93 2.00; Ru 0.30 -1.97 -2.28; Ru 2.60 -0.20 1.86; Ru -1.18 2.67 -1.78; Ru 2.61 -2.33 0.28; Ta -0.96 3.28 1.13"}, "moving_most_across_the_top": "the guest", "at_the_end": {"neighbours": {"Ru": {"count": 5, "shortest_Å": 2.53, "mean_Å": 2.86}, "Ta": {"count": 6, "shortest_Å": 2.51, "mean_Å": 2.76}}, "charge_e": -1.42, "volume_Å³": 19.7, "moment_μB": 0.0}, "jump_Å": 2.32, "neighbours_left_behind": 6, "other_atoms_that_moved_over_1_Å": ["Ru 1.2"], "band": [[0.0, 0.0], [0.1, 0.25], [0.3, 0.58], [1.3, 1.54], [1.9, 1.29], [2.2, 1.09], [2.3, 0.89]], "other_bands'_tops_eV": ["1.54", "1.54", "1.90 (unfinished)", "2.38 (unfinished)"], "moved_with_spin": false, "rise_in_the_cell's_pressure_from_start_to_top_GPa": 0.22}}, {"cell": 1, "took_the_site_of_a_host_atom": "Ru", "solution_energy_eV": {"r²SCAN": -1.05, "PBEsol": -1.02, "RPBE": -0.99}, "barrier_eV": {"r²SCAN": 2.38, "PBEsol": 2.33, "RPBE": 2.24}, "top_over_the_element_eV": {"r²SCAN": 1.33, "PBEsol": 1.31, "RPBE": 1.25}, "end_over_start_eV": {"r²SCAN": -0.16, "PBEsol": -0.12, "RPBE": -0.1}, "log10_of_the_hop's_rate_per_s": {"100 °C": {"r²SCAN": -19.2, "PBEsol": -18.5, "RPBE": -17.3, "spread": 1.9}, "400 °C": {"r²SCAN": -4.7, "PBEsol": -4.3, "RPBE": -3.6, "spread": 1.1}}, "in_r²SCAN": {"start's_distance_from_the_void_Å": 1.8, "at_the_start": {"neighbours": {"Ru": {"count": 6, "shortest_Å": 2.8, "mean_Å": 2.95}, "Ta": {"count": 7, "shortest_Å": 2.61, "mean_Å": 2.96}}, "charge_e": -1.23, "volume_Å³": 20.4, "moment_μB": 0.0, "atoms_near": "Ta 1.61 1.99 -0.50; Ta -2.60 -0.30 -0.14; Ta 1.00 -2.32 0.88; Ru -1.24 -0.31 -2.49; Ru 2.72 -0.46 -0.47; Ru -1.09 -1.46 2.16; Ru 1.18 -2.19 -1.79; Ru -1.32 -2.58 -1.03; Ru 0.42 2.46 1.85; Ta -1.66 1.20 2.37; Ta -1.39 2.82 -0.19; Ta 2.26 0.53 2.23; Ta 1.49 0.21 -2.92; Ru -0.26 2.40 -2.57"}, "host_atoms_displaced_over_1_Å_at_the_start": {"Ru": 2}, "rise_in_the_cell's_pressure_on_insertion_GPa": 2.38, "estimated_change_at_a_relaxed_volume_eV": {"solution_energy": -0.11, "barrier": -0.1}, "at_the_top": {"neighbours": {"Ru": {"count": 5, "shortest_Å": 2.6, "mean_Å": 2.86}, "Ta": {"count": 6, "shortest_Å": 2.55, "mean_Å": 2.74}}, "charge_e": -1.4, "volume_Å³": 19.4, "moment_μB": 0.0, "atoms_near": "Ta 2.25 0.54 1.08; Ru -2.09 -1.55 -0.04; Ta 0.52 -2.51 -0.51; Ta -1.64 0.14 -2.03; Ru 0.17 2.52 0.74; Ta -2.05 1.22 1.19; Ta 1.40 1.74 -1.69; Ru 2.29 -0.65 -1.58; Ru -0.11 0.80 2.96; Ru 1.29 -1.63 2.37; Ta -1.28 -1.63 2.45; Ta -1.44 2.89 -1.49"}, "moving_most_across_the_top": "Ta, 2.6 Å from the guest", "at_the_end": {"neighbours": {"Ru": {"count": 4, "shortest_Å": 2.78, "mean_Å": 2.94}, "Ta": {"count": 7, "shortest_Å": 2.61, "mean_Å": 2.87}}, "charge_e": -1.25, "volume_Å³": 20.3, "moment_μB": 0.0}, "jump_Å": 2.66, "neighbours_left_behind": 8, "other_atoms_that_moved_over_1_Å": ["Ru 3.1", "Ta 2.4"], "band": [[0.0, 0.0], [0.1, 0.16], [0.1, 0.03], [0.3, 0.49], [1.0, 1.81], [1.4, 2.44], [1.8, 2.33], [2.0, 1.79], [2.0, 1.19], [2.5, 0.22], [2.7, -0.14]], "other_bands'_tops_eV": ["3.07", "3.25", "3.25", "3.57", "3.25 (unfinished)", "3.58 (unfinished)", "3.89 (unfinished)"], "moved_with_spin": false, "rise_in_the_cell's_pressure_from_start_to_top_GPa": 0.9}}, {"cell": 2, "took_the_site_of_a_host_atom": "Ta", "solution_energy_eV": {"r²SCAN": -1.37, "PBEsol": -1.34, "RPBE": -1.26}, "barrier_eV": {"r²SCAN": 2.46, "PBEsol": 2.53, "RPBE": 2.29}, "top_over_the_element_eV": {"r²SCAN": 1.1, "PBEsol": 1.19, "RPBE": 1.04}, "end_over_start_eV": {"r²SCAN": 1.51, "PBEsol": 1.59, "RPBE": 1.41}, "log10_of_the_hop's_rate_per_s": {"100 °C": {"r²SCAN": -20.4, "PBEsol": -21.2, "RPBE": -18.1, "spread": 3.1}, "400 °C": {"r²SCAN": -5.3, "PBEsol": -5.8, "RPBE": -4.0, "spread": 1.8}}, "in_r²SCAN": {"start's_distance_from_the_void_Å": 1.8, "at_the_start": {"neighbours": {"Ru": {"count": 4, "shortest_Å": 2.67, "mean_Å": 2.78}, "Ta": {"count": 6, "shortest_Å": 2.59, "mean_Å": 2.82}}, "charge_e": -1.31, "volume_Å³": 20.3, "moment_μB": 0.0, "atoms_near": "Ta -2.57 -0.22 -0.20; Ru 2.15 -1.58 0.21; Ru -1.50 0.83 2.09; Ta 0.93 -1.14 -2.28; Ru 0.66 2.37 1.15; Ta 2.29 1.12 -0.99; Ta -0.91 -1.77 2.02; Ta 1.34 0.26 2.61; Ru -0.85 0.53 -2.85; Ta -0.01 2.64 -1.61"}, "host_atoms_displaced_over_1_Å_at_the_start": {"Ru": 1, "Ta": 2}, "rise_in_the_cell's_pressure_on_insertion_GPa": 2.44, "estimated_change_at_a_relaxed_volume_eV": {"solution_energy": -0.13, "barrier": -0.09}, "at_the_top": {"neighbours": {"Ru": {"count": 3, "shortest_Å": 2.58, "mean_Å": 2.94}, "Ta": {"count": 7, "shortest_Å": 2.51, "mean_Å": 3.01}}, "charge_e": -1.27, "volume_Å³": 22.5, "moment_μB": 0.0, "atoms_near": "Ta -1.80 -0.89 -1.50; Ru 1.52 2.06 0.31; Ta -0.16 -2.33 1.31; Ta 2.07 -0.20 1.76; Ru -0.90 2.93 0.00; Ta 1.09 -1.31 -2.56; Ta 0.60 2.14 -2.21; Ru -1.03 -0.18 3.01; Ru -2.00 1.64 -2.14; Ru 2.74 -1.89 -0.64; Ta -2.75 -1.30 1.65; Ta 2.99 0.74 -1.61; Ru 0.43 2.02 2.90; Ta -2.00 2.07 2.13"}, "moving_most_across_the_top": "the guest", "at_the_end": {"neighbours": {"Ru": {"count": 5, "shortest_Å": 2.65, "mean_Å": 2.88}, "Ta": {"count": 5, "shortest_Å": 2.54, "mean_Å": 2.78}}, "charge_e": -1.3, "volume_Å³": 21.6, "moment_μB": 0.0}, "jump_Å": 2.29, "neighbours_left_behind": 5, "other_atoms_that_moved_over_1_Å": ["Ru 2.2"], "band": [[0.0, 0.0], [0.0, 0.25], [0.1, 0.31], [0.2, 0.59], [0.3, 1.43], [0.4, 2.34], [0.3, 1.92], [0.5, 2.08], [1.3, 2.6], [2.1, 1.83], [2.3, 1.64]], "other_bands'_tops_eV": ["2.61", "2.76 (unfinished)", "3.57 (unfinished)", "6.70 (unfinished)"], "moved_with_spin": false, "rise_in_the_cell's_pressure_from_start_to_top_GPa": 0.75}}, {"cell": 2, "took_the_site_of_a_host_atom": "Ta", "solution_energy_eV": {"r²SCAN": 0.1, "PBEsol": -0.01, "RPBE": 0.05}, "barrier_eV": {"r²SCAN": 0.75, "PBEsol": 0.94, "RPBE": 0.76}, "top_over_the_element_eV": {"r²SCAN": 0.85, "PBEsol": 0.93, "RPBE": 0.81}, "end_over_start_eV": {"r²SCAN": 0.15, "PBEsol": 0.33, "RPBE": 0.21}, "log10_of_the_hop's_rate_per_s": {"100 °C": {"r²SCAN": 2.8, "PBEsol": 0.2, "RPBE": 2.6, "spread": 2.6}, "400 °C": {"r²SCAN": 7.6, "PBEsol": 6.1, "RPBE": 7.5, "spread": 1.5}}, "in_r²SCAN": {"start's_distance_from_the_void_Å": 1.3, "at_the_start": {"neighbours": {"Ru": {"count": 5, "shortest_Å": 2.73, "mean_Å": 2.82}, "Ta": {"count": 7, "shortest_Å": 2.6, "mean_Å": 2.86}}, "charge_e": -1.36, "volume_Å³": 19.5, "moment_μB": 0.0, "atoms_near": "Ta -0.44 -1.87 1.76; Ta -2.05 0.36 -1.57; Ru 0.12 2.07 -1.77; Ta 2.38 0.57 -1.29; Ru 2.32 0.31 1.53; Ru 0.19 -2.50 -1.25; Ru -1.70 2.21 0.46; Ta 1.23 2.46 0.69; Ta -0.99 0.68 2.60; Ru -2.31 -1.81 -0.13; Ta 2.19 -2.04 0.58; Ta 0.46 -0.77 -3.19"}, "host_atoms_displaced_over_1_Å_at_the_start": {"Ru": 1, "Ta": 1}, "rise_in_the_cell's_pressure_on_insertion_GPa": 2.55, "estimated_change_at_a_relaxed_volume_eV": {"solution_energy": -0.14, "barrier": -0.05}, "at_the_top": {"neighbours": {"Ru": {"count": 4, "shortest_Å": 2.58, "mean_Å": 2.63}, "Ta": {"count": 6, "shortest_Å": 2.55, "mean_Å": 2.79}}, "charge_e": -1.31, "volume_Å³": 18.7, "moment_μB": 0.0, "atoms_near": "Ta -1.43 -1.12 1.79; Ru 2.13 -1.30 -0.66; Ru -0.82 2.14 -1.19; Ru 1.01 -0.13 2.45; Ta -0.49 -0.77 -2.51; Ta 0.21 2.25 1.44; Ru -0.75 -2.58 -0.47; Ta 1.76 1.54 -1.46; Ta -2.82 0.03 -0.57; Ta 1.13 -2.75 1.26; Ru 3.00 1.45 0.75; Ru -2.60 1.91 1.27"}, "moving_most_across_the_top": "Ru, 2.7 Å from the guest", "at_the_end": {"neighbours": {"Ru": {"count": 7, "shortest_Å": 2.57, "mean_Å": 2.9}, "Ta": {"count": 6, "shortest_Å": 2.62, "mean_Å": 2.91}}, "charge_e": -1.13, "volume_Å³": 19.4, "moment_μB": 0.0}, "jump_Å": 2.24, "neighbours_left_behind": 4, "other_atoms_that_moved_over_1_Å": ["Ta 1.9", "Ta 1.8", "Ru 1.2", "Ta 1.0", "Ta 1.0"], "band": [[0.0, 0.0], [0.2, 0.34], [0.4, 0.51], [0.6, 0.43], [0.9, 0.28], [1.1, 0.16], [1.2, 0.27], [1.3, 0.66], [1.5, 0.58], [1.8, 0.52], [2.2, 0.07]], "other_bands'_tops_eV": ["0.74", "0.99 (unfinished)", "1.05 (unfinished)", "1.64 (unfinished)", "2.95 (unfinished)"], "moved_with_spin": false, "rise_in_the_cell's_pressure_from_start_to_top_GPa": 0.42}}, {"cell": 3, "solution_energy_eV": {"r²SCAN": 0.05, "PBEsol": 0.16, "RPBE": 0.06}, "barrier_eV": {"r²SCAN": 0.35, "PBEsol": 0.36, "RPBE": 0.34}, "top_over_the_element_eV": {"r²SCAN": 0.4, "PBEsol": 0.52, "RPBE": 0.4}, "end_over_start_eV": {"r²SCAN": -0.56, "PBEsol": -0.54, "RPBE": -0.55}, "log10_of_the_hop's_rate_per_s": {"100 °C": {"r²SCAN": 8.2, "PBEsol": 8.0, "RPBE": 8.3, "spread": 0.3}, "400 °C": {"r²SCAN": 10.5, "PBEsol": 10.5, "RPBE": 10.6, "spread": 0.1}}, "in_r²SCAN": {"start's_distance_from_the_void_Å": 0.6, "at_the_start": {"neighbours": {"Ru": {"count": 3, "shortest_Å": 2.59, "mean_Å": 2.74}, "Ta": {"count": 7, "shortest_Å": 2.53, "mean_Å": 2.73}}, "charge_e": -1.68, "volume_Å³": 19.9, "moment_μB": 0.0, "atoms_near": "Ta -2.08 -0.15 1.42; Ta 2.12 -1.06 -0.88; Ta 0.27 1.78 1.80; Ru -0.47 -1.14 -2.27; Ta 0.93 -1.28 2.19; Ru -1.28 2.44 -0.17; Ta 1.05 1.71 -1.91; Ta -2.25 0.50 -1.58; Ru -0.17 -2.87 0.09; Ta 2.91 1.24 0.51"}, "host_atoms_displaced_over_1_Å_at_the_start": {}, "rise_in_the_cell's_pressure_on_insertion_GPa": 2.86, "estimated_change_at_a_relaxed_volume_eV": {"solution_energy": -0.16, "barrier": -0.01}, "at_the_top": {"neighbours": {"Ru": {"count": 3, "shortest_Å": 2.65, "mean_Å": 2.86}, "Ta": {"count": 8, "shortest_Å": 2.46, "mean_Å": 2.8}}, "charge_e": -1.7, "volume_Å³": 20.2, "moment_μB": 0.0, "atoms_near": "Ta 1.95 -1.43 -0.39; Ta -2.00 -0.72 1.47; Ta 0.05 1.49 2.15; Ta 0.55 1.90 -1.73; Ru -1.10 -1.71 -1.71; Ru -1.52 2.28 0.25; Ta -2.47 0.35 -1.29; Ta 2.74 1.01 0.79; Ta 0.73 -1.49 2.54; Ru -0.40 -3.10 0.53; Ta 1.08 -0.63 -3.02; Ru 1.18 3.27 0.39"}, "moving_most_across_the_top": "Ta, 2.6 Å from the guest", "at_the_end": {"neighbours": {"Ru": {"count": 2, "shortest_Å": 2.73, "mean_Å": 2.76}, "Ta": {"count": 7, "shortest_Å": 2.51, "mean_Å": 2.77}}, "charge_e": -1.62, "volume_Å³": 20.8, "moment_μB": 0.0}, "jump_Å": 3.07, "neighbours_left_behind": 7, "other_atoms_that_moved_over_1_Å": ["Ta 1.0"], "band": [[0.0, 0.0], [0.1, 0.09], [0.3, 0.24], [0.5, 0.33], [0.9, -0.1], [1.1, -0.35], [1.5, 0.03], [1.9, 0.17], [2.5, 0.01], [2.8, -0.26], [3.1, -0.47]], "other_bands'_tops_eV": ["0.33", "1.59 (unfinished)", "1.63 (unfinished)"], "moved_with_spin": false, "rise_in_the_cell's_pressure_from_start_to_top_GPa": 0.09}}, {"cell": 3, "solution_energy_eV": {"r²SCAN": -0.02, "PBEsol": 0.04, "RPBE": -0.02}, "barrier_eV": {"r²SCAN": 0.48, "PBEsol": 0.49, "RPBE": 0.42}, "top_over_the_element_eV": {"r²SCAN": 0.46, "PBEsol": 0.53, "RPBE": 0.39}, "end_over_start_eV": {"r²SCAN": -0.29, "PBEsol": -0.45, "RPBE": -0.33}, "log10_of_the_hop's_rate_per_s": {"100 °C": {"r²SCAN": 6.4, "PBEsol": 6.3, "RPBE": 7.3, "spread": 1.0}, "400 °C": {"r²SCAN": 9.6, "PBEsol": 9.5, "RPBE": 10.0, "spread": 0.5}}, "in_r²SCAN": {"start's_distance_from_the_void_Å": 0.8, "at_the_start": {"neighbours": {"Ru": {"count": 5, "shortest_Å": 2.52, "mean_Å": 2.68}, "Ta": {"count": 6, "shortest_Å": 2.56, "mean_Å": 2.84}}, "charge_e": -1.27, "volume_Å³": 18.4, "moment_μB": 0.0, "atoms_near": "Ru -1.30 1.52 1.54; Ru 2.10 -1.42 0.16; Ta 0.10 2.42 -0.83; Ta 0.84 -0.27 2.43; Ta -0.06 -2.13 -1.54; Ru -0.85 0.10 -2.50; Ta -2.68 -0.35 -0.65; Ru 2.07 0.39 -1.89; Ru -0.22 -2.64 1.08; Ta -1.90 -1.05 2.34; Ta 2.81 1.62 0.38"}, "host_atoms_displaced_over_1_Å_at_the_start": {"Ru": 1}, "rise_in_the_cell's_pressure_on_insertion_GPa": 2.64, "estimated_change_at_a_relaxed_volume_eV": {"solution_energy": -0.14, "barrier": -0.02}, "at_the_top": {"neighbours": {"Ru": {"count": 5, "shortest_Å": 2.54, "mean_Å": 2.76}, "Ta": {"count": 5, "shortest_Å": 2.48, "mean_Å": 2.87}}, "charge_e": -1.11, "volume_Å³": 19.5, "moment_μB": 0.0, "atoms_near": "Ta -0.52 2.42 0.11; Ru 1.65 -1.79 0.70; Ta -0.86 -2.37 -0.60; Ru 2.12 0.33 -1.50; Ru -1.59 0.72 2.06; Ru -2.25 -0.19 -1.48; Ta 0.43 -0.59 2.76; Ta 2.41 1.44 1.05; Ru 0.22 1.77 -2.70; Ta -3.22 -1.01 0.60"}, "moving_most_across_the_top": "the guest", "at_the_end": {"neighbours": {"Ru": {"count": 5, "shortest_Å": 2.65, "mean_Å": 2.77}, "Ta": {"count": 5, "shortest_Å": 2.55, "mean_Å": 2.74}}, "charge_e": -1.21, "volume_Å³": 19.1, "moment_μB": 0.0}, "jump_Å": 2.21, "neighbours_left_behind": 6, "other_atoms_that_moved_over_1_Å": ["Ru 2.1", "Ta 1.5", "Ru 1.3"], "band": [[0.0, 0.0], [0.1, 0.07], [0.2, 0.19], [0.5, 0.31], [0.9, 0.47], [1.3, 0.32], [1.6, 0.15], [1.9, -0.01], [2.1, -0.29], [2.2, -0.42]], "other_bands'_tops_eV": ["0.47", "0.86 (unfinished)", "0.86 (unfinished)", "0.94 (unfinished)", "1.15 (unfinished)"], "moved_with_spin": false, "rise_in_the_cell's_pressure_from_start_to_top_GPa": 0.18}}], "run_times": ["a search for paths on the learned potential PET-MAD-S 1.6 (101 atoms): 1,849 s on 16 vCPUs (Intel Xeon).", "r²SCAN relaxations and elastic bands in our DFT code, for a guest in a void, 11 runs (101 atoms): 2,224 to 11,927 s each on 16 vCPUs (AMD EPYC, AMD EPYC 9755, Intel Xeon, Intel Xeon 6975P-C).", "searches for saddles and their ends with a learned potential, and not DFT, 6 runs (101 atoms): 73 to 158 s each on one shared H100.", "searches for lower electronic states, and single points in r²SCAN, PBEsol and RPBE, in our DFT code, 5 runs (101 atoms): 180 to 204 s each on one H100.", "r²SCAN relaxations and elastic bands in our DFT code, for a guest in a void, 4 runs (101 atoms): 69 to 136 s each on one H100.", "a search for paths on the learned potential PET-MAD-S 1.6, 2 runs (101 atoms): 1,610 to 2,908 s each on 4 vCPUs (AMD EPYC, Intel Xeon).", "searches for lower electronic states, and single points in r²SCAN, PBEsol and RPBE, in our DFT code (101 atoms): 5,632 s on 16 vCPUs (Intel Xeon).", "r²SCAN relaxation of an element's crystal in our DFT code (1 atoms): 10 s on 8 vCPUs (AMD EPYC).", "PBEsol relaxation of an element's crystal in our DFT code (1 atoms): 7 s on 8 vCPUs (AMD EPYC).", "RPBE relaxation of an element's crystal in our DFT code (1 atoms): 7 s on 8 vCPUs (AMD EPYC).", "searches for lower electronic states, and single points in r²SCAN, PBEsol and RPBE, in our DFT code, 3 runs (100 atoms): 51 to 68 s each on one H200."]}